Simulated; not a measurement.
{"formula": "InGa2I3", "space_group": "I4/mmm", "property": "Bader charges", "method": {"name": "r²SCAN+rVV10, with Bader's analysis of the density", "program": "our DFT code", "known_error": "In our tests on over 100 crystals, our DFT code's and VASP's mean charges of an element differed by 0.01 e in the median, and by about 0.3 e at most, in perchlorates, where our DFT code's match a calculation with all the electrons."}, "notes": ["A Bader charge is not an oxidation state: in a salt it's usually smaller, and in an alloy it also counts how the atoms share the space.", "Our own script averages the atoms' charges, and gives any maximum of the density on a bond between two like atoms of a non-metal or metalloid to those atoms.", "The values leave out spin–orbit coupling.", "The remaining notes are on the crystal's structure and ground state.", "The gap of a halide in r²SCAN+rVV10 is typically 25 to 35% too narrow, by our tests."], "values": {"mean_charges_e": {"In": 0.61, "Ga": 0.56, "I": -0.58}, "mean_basin_volumes_Å3": {"In": 30.0, "Ga": 25.4, "I": 46.3}}, "structure": {"cell": {"a": 4.7, "c": 19.891}, "sites": [["In", "2a", 0, 0, 0], ["Ga", "4e", 0, 0, 0.3316], ["I", "2b", 0, 0, 0.5], ["I", "4e", 0, 0, 0.1724]], "relaxed_in": "r²SCAN+rVV10", "starting_structure": "a calculated one from the Alexandria database"}, "ground_state": {"method": "r²SCAN+rVV10", "program": "our DFT code", "energy_above_hull_meV_per_atom": 127, "magnetic_order": "none"}, "run_times": {"this_property": ["Our DFT code, r²SCAN+rVV10 single point with Bader charges (6 atoms, 243 k-points): 23 s on 4 vCPUs (Intel Xeon)."]}}